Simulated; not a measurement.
{"material": "amorphous SiO₂/largely crystalline HfO₂ with an oxide layer of 75% Ba and 25% Pb", "family": "dipole layers between amorphous silica and largely crystalline hafnia", "design": {"dopant": "Pb", "codopant": "Ba", "share": 75}, "added_cations_1e14_per_cm2": {"Ba": 5.44, "Pb": 1.81}, "method": "Learned potentials made this structure. NEP89 quenched the two films, and PET-MAD relaxed them, and then, with every mass set to 25 u, melted the middle of the stack at 5000 K, held it at 3200 K for 4.5 ps, cooled it to 1400 K in 9 ps and then to 100 K, and relaxed it. r²SCAN at 500 eV (PAW, Γ point, dipole correction) then relaxed it for up to 12 steps, towards 0.12 eV/Å. Atoms tagged 0 stayed where the potentials put them, and those tagged 2 moved as one body. The undoped stacks' and crystalline oxides' values were calculated beforehand in the DFT code, with the same PAW files. A threshold shift is the vacuum step of a blank, which is the same stack with a layer of HfO₂, less this stack's.", "check_against_measurements": "This method missed its check: for six elements, differences between mean shifts were 0.32 V off, where 0.25 was allowed and predicting no change gives 0.44. That supports a large change's direction, and not its size. The other quantities are unchecked. No measured shift was compared for Ba. No measured shift was compared for Pb.", "limits": "There is no silicon channel, gate metal or fixed charge, and the layer was put at the interface by hand. The potentials have no explicit long-range electrostatics. PET-MAD's energies favour large dipoles more than r²SCAN's do, so it probably exaggerates differences between layers. The slab's free faces can set its gap. The melt's height is fixed by an assumed volume for each oxide, which the added thickness mostly repeats.", "note": "This is one small glass. Its step scatters from glass to glass by 0.6 to 1.2 V, depending on the layer, so only the mean of many is a prediction. A state's shares are as the DFT code divides it among the atoms, and another division would give other shares.", "zero_of_the_shifts": "The blank only adds HfO₂ to HfO₂, which should shift nothing, yet its vacuum step lies 0.26 ± 0.05 V from that of the stack with no layer, for an unknown cause. So the zero of these shifts is unsure by about that much, and those from the blank were mostly more negative than the measured ones.", "threshold_shift_of_all_cells_V": {"mean": -1.368, "standard_error": 0.085, "cells": 128, "mean_from_the_stack_with_no_layer": -1.103}, "r2SCAN": {"vacuum_step_hafnia_less_silica_eV": -1.014, "slab_gap_eV": 4.102, "highest_filled_state_shares": {"O": 0.8, "Si": 0.03, "Hf": 0.0, "Ba": 0.02, "Pb": 0.15}, "lowest_empty_state_shares": {"O": 0.42, "Si": 0.0, "Hf": 0.3, "Ba": 0.01, "Pb": 0.27}, "threshold_shift_V": -0.4, "largest_force_left_eV_per_angstrom": 0.087, "dopants": {"Ba": {"effective_coordination_number": 5.11, "oxygen_bond_angstrom": 2.68, "share_of_its_oxygens_on_Si": 0.42, "share_of_its_oxygens_on_Hf": 0.62}, "Pb": {"effective_coordination_number": 3.58, "oxygen_bond_angstrom": 2.318, "share_of_its_oxygens_on_Si": 0.38, "share_of_its_oxygens_on_Hf": 0.62}}, "Si_O_Si_bridges": 44, "oxygens_on_one_Si": 8, "O_O_bonds": 0}, "structure_from_the_learned_potentials": {"cell_angstrom": [10.5, 10.5, 30.0], "elements": "O O O O O Si Si O Si Si Si O Si Si O O O Si O Si Si O O Si Si Si O O O O O Si O O O O O O O O Si O O O Si O O O O O O O O Si O O O Si Si O Si Si Si O Si O Si O O O O O Hf O O O Hf O Hf O O O O O O O Hf O O O Hf Hf O O O O Hf O O O O O O Hf Hf O Hf O Hf O O Hf O O Hf Hf O O Hf O Hf O Hf O Hf O Hf O O Hf O Hf O O Hf O O O O O O O Hf Hf O Ba O Ba O Ba O O O O Ba Ba Pb Ba Pb O", "tags": "1010110000001111001011010011000100110011101000010101110010110100101101102112222212121122122122212121111111122221112221122112111222121212212112111111111111111111", "positions_angstrom": [[0.17, 8.879, 11.718], [6.463, 9.793, 5.401], [7.205, 4.66, 12.756], [7.145, 3.904, 5.782], [4.863, 5.655, 12.02], [9.168, 0.976, 9.074], [5.062, 9.721, 6.239], [4.737, 3.018, 6.325], [2.286, 0.317, 6.319], [1.471, 7.931, 7.588], [6.609, 5.971, 8.674], [3.157, 4.156, 8.055], [1.269, 5.951, 13.048], [1.318, 8.047, 10.859], [1.239, 8.034, 9.237], [2.572, 4.85, 12.925], [5.326, 6.929, 8.3], [5.747, 4.28, 6.517], [4.108, 7.745, 18.756], [3.699, 2.698, 7.515], [9.522, 10.059, 11.64], [10.49, 5.068, 13.49], [3.79, 0.089, 5.683], [3.628, 4.674, 11.704], [8.681, 3.822, 6.35], [6.807, 9.943, 8.668], [9.57, 10.261, 10.037], [5.312, 9.3, 12.088], [4.597, 8.189, 6.129], [6.177, 4.528, 8.068], [0.676, 4.201, 8.694], [3.805, 2.067, 10.236], [8.748, 3.639, 7.97], [8.982, 10.395, 5.462], [1.161, 6.598, 11.536], [6.774, 5.752, 10.235], [1.889, 9.407, 7.03], [8.011, 6.479, 7.954], [9.653, 2.296, 9.865], [7.521, 0.868, 9.017], [2.143, 4.068, 9.298], [4.516, 2.015, 8.734], [4.309, 3.169, 11.383], [9.978, 0.842, 7.678], [9.97, 1.032, 6.062], [5.452, 10.163, 7.778], [8.366, 7.775, 5.639], [2.271, 2.563, 9.968], [2.732, 6.909, 7.335], [2.759, 8.751, 11.242], [0.962, 0.732, 5.455], [2.945, 0.327, 15.795], [3.912, 0.616, 10.915], [3.784, 9.812, 11.875], [9.45, 2.54, 5.703], [2.49, 1.681, 7.192], [6.877, 7.285, 12.225], [7.912, 9.303, 5.98], [6.707, 8.73, 11.509], [6.628, 8.923, 9.91], [9.066, 6.73, 6.694], [6.482, 5.729, 11.819], [4.341, 6.862, 6.99], [4.889, 5.607, 6.085], [4.034, 10.001, 14.916], [9.337, 5.275, 6.012], [9.696, 3.824, 9.263], [7.97, 9.578, 12.058], [0.046, 7.358, 7.024], [2.819, 5.081, 10.353], [9.336, 4.775, 10.472], [7.828, 9.237, 7.614], [9.631, 9.432, 23.059], [0.433, 6.013, 17.348], [6.95, 2.237, 20.336], [0.244, 0.683, 22.78], [6.963, 7.682, 24.15], [5.812, 2.432, 24.589], [4.372, 2.43, 23.07], [3.003, 9.424, 24.532], [9.536, 7.54, 18.927], [0.559, 5.933, 24.595], [1.22, 3.846, 19.53], [5.812, 5.936, 24.589], [9.456, 9.439, 20.978], [1.56, 7.102, 14.108], [6.964, 4.183, 24.155], [3.002, 5.927, 24.543], [1.916, 9.284, 19.56], [0.245, 4.181, 22.783], [9.629, 2.433, 23.062], [2.941, 7.792, 20.432], [2.966, 0.681, 22.584], [5.492, 4.18, 22.773], [3.003, 2.423, 24.548], [6.621, 4.725, 19.38], [9.63, 5.933, 23.058], [3.802, 2.573, 20.776], [0.56, 2.43, 24.599], [9.14, 5.891, 20.874], [1.692, 1.344, 18.158], [9.522, 2.366, 20.872], [6.94, 9.496, 20.803], [8.361, 0.779, 17.043], [2.436, 10.11, 17.669], [6.981, 0.16, 18.487], [9.922, 7.878, 17.001], [5.493, 7.679, 22.764], [4.375, 5.929, 23.069], [2.969, 7.668, 22.584], [8.251, 2.436, 24.527], [0.062, 5.649, 19.251], [4.273, 10.494, 18.322], [6.722, 7.6, 19.137], [1.712, 7.678, 24.169], [1.71, 4.178, 24.175], [8.22, 4.182, 22.57], [1.236, 8.72, 16.744], [5.383, 6.046, 18.596], [8.219, 0.687, 22.57], [6.96, 0.683, 24.153], [4.21, 6.002, 20.916], [5.536, 9.306, 19.335], [8.251, 9.433, 24.52], [0.024, 2.376, 18.675], [8.991, 9.624, 16.202], [8.127, 0.617, 20.419], [2.967, 4.17, 22.591], [0.561, 9.43, 24.596], [4.376, 9.429, 23.061], [9.239, 4.086, 18.791], [1.712, 0.678, 24.171], [4.028, 8.469, 15.383], [0.248, 7.683, 22.775], [8.022, 3.913, 20.46], [5.812, 9.432, 24.583], [8.252, 5.936, 24.522], [1.651, 6.238, 20.3], [8.222, 7.68, 22.567], [4.283, 9.301, 20.952], [9.855, 2.212, 16.835], [5.49, 0.682, 22.768], [3.017, 4.373, 20.362], [8.271, 7.878, 20.481], [5.545, 0.016, 14.844], [8.836, 4.455, 15.924], [3.318, 10.211, 13.37], [2.855, 6.385, 16.171], [3.848, 4.66, 18.572], [6.772, 1.636, 13.581], [8.767, 6.909, 15.825], [9.428, 0.705, 18.861], [5.625, 6.025, 16.704], [7.266, 2.07, 16.02], [0.832, 9.699, 14.323], [6.578, 7.885, 15.117], [1.903, 0.915, 20.655], [5.254, 2.385, 18.222], [9.302, 3.66, 12.324], [9.802, 0.672, 12.719]]}, "structure_after_r2SCAN": {"cell_angstrom": [10.5, 10.5, 30.0], "elements": "O O O O O Si Si O Si Si Si O Si Si O O O Si O Si Si O O Si Si Si O O O O O Si O O O O O O O O Si O O O Si O O O O O O O O Si O O O Si Si O Si Si Si O Si O Si O O O O O Hf O O O Hf O Hf O O O O O O O Hf O O O Hf Hf O O O O Hf O O O O O O Hf Hf O Hf O Hf O O Hf O O Hf Hf O O Hf O Hf O Hf O Hf O Hf O O Hf O Hf O O Hf O O O O O O O Hf Hf O Ba O Ba O Ba O O O O Ba Ba Pb Ba Pb O", "tags": "1010110000001111001011010011000100110011101000010101110010110100101101102112222212121122122122212121111111122221112221122112111222121212212112111111111111111111", "positions_angstrom": [[0.294, 8.978, 11.724], [6.463, 9.793, 5.401], [7.308, 4.653, 12.708], [7.145, 3.904, 5.782], [4.914, 5.615, 12.031], [9.175, 0.989, 9.082], [5.062, 9.721, 6.239], [4.737, 3.018, 6.325], [2.286, 0.317, 6.319], [1.471, 7.931, 7.588], [6.609, 5.971, 8.674], [3.157, 4.156, 8.055], [1.406, 6.093, 13.104], [1.406, 8.106, 10.863], [1.278, 8.062, 9.24], [2.598, 4.884, 12.929], [5.326, 6.929, 8.3], [5.747, 4.28, 6.517], [4.509, 8.197, 18.79], [3.699, 2.698, 7.515], [9.581, 10.084, 11.651], [10.558, 5.328, 13.571], [3.79, 0.089, 5.683], [3.647, 4.674, 11.708], [8.681, 3.822, 6.35], [6.807, 9.943, 8.668], [9.597, 10.285, 10.045], [5.394, 9.297, 12.082], [4.597, 8.189, 6.129], [6.177, 4.528, 8.068], [0.676, 4.201, 8.694], [3.817, 2.068, 10.234], [8.748, 3.639, 7.97], [8.982, 10.395, 5.462], [1.251, 6.672, 11.564], [6.788, 5.748, 10.228], [1.889, 9.407, 7.03], [8.011, 6.479, 7.954], [9.636, 2.321, 9.87], [7.527, 0.869, 9.02], [2.144, 4.062, 9.3], [4.516, 2.015, 8.734], [4.302, 3.162, 11.388], [9.978, 0.842, 7.678], [9.97, 1.032, 6.062], [5.452, 10.163, 7.778], [8.366, 7.775, 5.639], [2.275, 2.555, 9.965], [2.732, 6.909, 7.335], [2.858, 8.781, 11.234], [0.962, 0.732, 5.455], [3.236, 0.578, 15.731], [3.991, 0.602, 10.842], [3.89, 9.845, 11.853], [9.45, 2.54, 5.703], [2.49, 1.681, 7.192], [6.93, 7.271, 12.22], [7.912, 9.303, 5.98], [6.778, 8.719, 11.504], [6.669, 8.916, 9.904], [9.066, 6.73, 6.694], [6.527, 5.725, 11.817], [4.341, 6.862, 6.99], [4.889, 5.607, 6.085], [4.269, 10.22, 14.824], [9.337, 5.275, 6.012], [9.694, 3.842, 9.259], [8.066, 9.517, 12.055], [0.046, 7.358, 7.024], [2.826, 5.07, 10.358], [9.368, 4.848, 10.433], [7.828, 9.237, 7.614], [10.024, 9.926, 23.101], [0.773, 6.444, 17.394], [7.348, 2.724, 20.379], [0.637, 1.176, 22.822], [7.356, 8.175, 24.192], [6.204, 2.925, 24.632], [4.765, 2.924, 23.112], [3.396, 9.917, 24.574], [9.888, 7.986, 18.964], [0.952, 6.426, 24.637], [1.611, 4.321, 19.556], [6.205, 6.429, 24.632], [9.846, 9.917, 21.01], [1.826, 7.241, 14.117], [7.357, 4.676, 24.197], [3.395, 6.42, 24.585], [2.308, 9.742, 19.568], [0.638, 4.674, 22.825], [10.022, 2.926, 23.104], [3.345, 8.26, 20.467], [3.359, 1.174, 22.626], [5.885, 4.674, 22.816], [3.396, 2.916, 24.59], [7.012, 5.225, 19.47], [10.023, 6.426, 23.1], [4.185, 3.063, 20.783], [0.953, 2.923, 24.641], [9.545, 6.371, 20.929], [2.071, 1.8, 18.146], [9.914, 2.854, 20.922], [7.325, 9.977, 20.844], [8.748, 1.224, 17.098], [2.79, 10.548, 17.669], [7.365, 0.643, 18.547], [10.288, 8.295, 17.046], [5.886, 8.172, 22.806], [4.768, 6.422, 23.111], [3.362, 8.162, 22.626], [8.644, 2.929, 24.569], [0.438, 6.111, 19.306], [4.641, 10.923, 18.295], [7.106, 8.088, 19.172], [2.105, 8.171, 24.211], [2.103, 4.671, 24.217], [8.612, 4.676, 22.612], [1.596, 9.102, 16.776], [5.795, 6.516, 18.628], [8.612, 1.18, 22.612], [7.353, 1.176, 24.195], [4.6, 6.491, 20.961], [5.92, 9.782, 19.367], [8.644, 9.926, 24.562], [0.413, 2.851, 18.696], [9.359, 10.066, 16.271], [8.518, 1.098, 20.469], [3.36, 4.663, 22.633], [0.954, 9.923, 24.639], [4.769, 9.922, 23.103], [9.61, 4.557, 18.84], [2.105, 1.172, 24.213], [4.338, 8.696, 15.298], [0.64, 8.176, 22.817], [8.42, 4.394, 20.519], [6.205, 9.926, 24.625], [8.644, 6.429, 24.564], [2.042, 6.718, 20.326], [8.614, 8.173, 22.61], [4.661, 9.798, 20.98], [10.195, 2.703, 16.874], [5.883, 1.176, 22.81], [3.395, 4.869, 20.397], [8.656, 8.365, 20.528], [5.765, 0.26, 14.678], [9.057, 4.908, 16.022], [3.455, 10.347, 13.321], [3.184, 6.717, 16.232], [4.235, 5.149, 18.611], [7.06, 1.926, 13.62], [9.186, 7.384, 15.773], [9.826, 1.186, 18.912], [6.109, 6.421, 16.746], [7.583, 2.416, 16.046], [1.032, 9.879, 14.294], [6.934, 8.287, 15.101], [2.325, 1.36, 20.663], [5.627, 2.84, 18.342], [9.517, 3.851, 12.342], [9.804, 0.726, 12.718]]}, "run_times": ["melt and quench of 2 cells with the learned potential PET-MAD, 64 runs (160 atoms): 2,989 to 5,808 s each on 4 vCPUs (AMD EPYC, Intel Xeon).", "r²SCAN relaxation, 128 runs (160 atoms): 133 to 1,210 s each on 16 vCPUs (AMD EPYC, Intel Xeon).", "HSE06 single point, 4 runs (160 atoms): 426 to 1,100 s each on 16 vCPUs (AMD EPYC, Intel Xeon)."]}